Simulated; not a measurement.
{"formula": "MnIrSe4", "space_group": "P2/m", "property": "Bader charges", "method": {"name": "r²SCAN+rVV10, with Bader's analysis of the density", "program": "our DFT code", "known_error": "In our tests on over 100 crystals, our DFT code's and VASP's mean charges of an element differed by 0.01 e in the median, and by about 0.3 e at most, in perchlorates, where our DFT code's match a calculation with all the electrons."}, "notes": ["Sites are numbered by element in the order of the structure's list, and are given only where an element's atoms differ by 0.05 e or more.", "A Bader charge is not an oxidation state: in a salt it's usually smaller, and in an alloy it also counts how the atoms share the space.", "Our own script averages the atoms' charges, and gives any maximum of the density on a bond between two like atoms of a non-metal or metalloid to those atoms.", "Electrons between the atoms, as in an electride, count as an atom's unless the density has a maximum there.", "The values leave out spin–orbit coupling.", "The remaining notes are on the crystal's structure and ground state.", "Without a U, r²SCAN+rVV10 can turn an insulating sulfide or selenide with moments into a metal, as r²SCAN did GaV₄S₈ in our tests, though most such metals had no gap in HSE06 either.", "r²SCAN+rVV10 can give a metal moments that are too large, or that the real one lacks, and can choose the wrong order."], "values": {"mean_charges_e": {"Mn": 1.12, "Ir": 0.27, "Se": -0.35}, "charges_of_unlike_sites_e": {"Se1": -0.27, "Se2": -0.43}, "mean_basin_volumes_Å3": {"Mn": 10.5, "Ir": 17.1, "Se": 23.4}}, "structure": {"cell": {"a": 5.295, "b": 3.674, "c": 6.221, "beta": 89.67}, "sites": [["Mn", "1a", 0, 0, 0], ["Ir", "1f", 0, 0.5, 0.5], ["Se", "2m", 0.2556, 0, 0.6574], ["Se", "2n", 0.2515, 0.5, 0.1617]], "relaxed_in": "r²SCAN+rVV10", "starting_structure": "a calculated one from the Alexandria database"}, "ground_state": {"method": "r²SCAN+rVV10", "program": "our DFT code", "energy_above_hull_meV_per_atom": 55, "magnetic_order": "antiferromagnetic"}, "run_times": {"this_property": ["Our DFT code, r²SCAN+rVV10 single point with Bader charges (12 atoms, 360 k-points, spin-polarised): 45 s on 16 vCPUs (AMD EPYC)."]}}